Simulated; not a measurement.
{"formula": "La6GeAs3P2", "space_group": "C2/m", "property": "plasma frequency and Fermi velocity", "method": {"name": "r²SCAN+rVV10", "program": "The DFT code and BoltzTraP2 26.3.1", "known_error": "In our tests on 28 metals, its plasma frequencies missed the measured ones by 13% in the median and were mostly too high, most of all in the magnets Fe and FeSn, at 1.7 and 2.6 times the measured."}, "notes": ["BoltzTraP2 interpolated the bands from 176 irreducible k-points. The sums over the Fermi surface are at 300 K, without spin–orbit coupling. The plasma frequency is Drude's, unscreened. All electrons are taken to have one mean free path λ, which isn't calculated. Correlations that make electrons heavier are left out."], "structure": {"cell": {"a": 18.907, "b": 4.324, "c": 8.728, "beta": 103.1}, "sites": [["La", "4i", 0.1683, 0, 0.0891], ["La", "4i", 0.1687, 0, 0.5806], ["La", "4i", 0.4982, 0, 0.7442], ["Ge", "2a", 0, 0, 0], ["As", "2c", 0, 0, 0.5], ["As", "4i", 0.3335, 0, 0.1667], ["P", "4i", 0.3328, 0, 0.6646]], "relaxed_in": "r²SCAN+rVV10", "starting_structure": "a calculated one from the Alexandria database"}, "values": {"plasma_frequency_eV": 2.1, "rms_fermi_velocity_1e5_m_per_s": 3.14, "resistivity_times_mean_free_path_1e-16_ohm_m2": 38.8, "lowest_plasma_frequency_eV": 1.84, "highest_plasma_frequency_eV": 2.26, "resistivity_times_mean_free_path_along_best_axis_1e-16_ohm_m2": 34.9, "resistivity_times_mean_free_path_along_worst_axis_1e-16_ohm_m2": 49.6}, "ground_state": {"method": "r²SCAN+rVV10", "program": "dft", "energy_above_hull_meV_per_atom": 58, "magnetic_order": "none"}, "notes_on_the_results": {"notes": ["The plasma frequency is 2.26 eV along b, 2.17 at 20° from a and 1.84 at 20° from the normal to the ab plane, with a root mean square of 2.10. On their own k-mesh, these sums have 0.49 states per eV and atom at the Fermi level.", "The resistivity times λ is 34.9 × 10⁻¹⁶ Ω m² at 19° from a, 35.1 along b and 49.6 at 19° from the normal to the ab plane, with a harmonic mean of 38.8."]}, "run_times": {"this_property": ["r²SCAN+rVV10 single point with band energies, 3 runs (12 atoms, 162 k-points): from 18 s (bands at 69 k-points) to 33 s (bands at 320 k-points) on 16 vCPUs (AMD EPYC), summing to 74 s.", "BoltzTraP2, band interpolation and Boltzmann transport, 2 runs (12 atoms, 8 bands): 2 s (176 irreducible k-points) and 3 s (69 irreducible k-points) on 4 vCPUs (AMD EPYC).", "Together these used 20 vCPU-minutes."]}}